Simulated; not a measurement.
{"formula": "GaAs", "space_group": "F-43m", "property": "point defect", "of": {"defect": "Sr on Ga's site"}, "method": {"name": "r²SCAN supercell at one k-point, searched from several starting structures in PBEsol, corrected for its size, and set against HSE06's band edges, with the energies of the states that are stable or nearly so from a larger supercell of 128 atoms", "program": "VASP 6.6.1, with our DFT code for the band edges and the permittivity, and pydefect 0.10.1 for the correction", "known_error": "Twenty-four acceptors' levels were 0.26 eV from measured ones on average, and mostly too deep, and localised holes were up to 0.8 eV too deep; formation energies were 0.5 eV off for Schottky and Frenkel pairs, nearly all in halides, and a like calculation of neutral oxygen vacancies was 0.8 eV off; those tests had no larger supercell, with which 21 acceptors' error fell from 0.22 to 0.16 eV."}, "notes": ["Charges from +1 to −1 were calculated, in a supercell of 54 atoms whose images lie 12.0 Å apart. There, at one mean-value k-point, away from Γ, VASP relaxed nine defect structures with PBEsol, and then, with r²SCAN, the best at each charge that the defect held. A relaxation stops, often at its first step in the second functional, once it is predicted to gain under 4 meV more in the first or 8 meV in the second, and that gain is counted. One that runs out of steps may have up to 50 meV left. The size correction (after Kumagai and Oba) uses a static permittivity of 13.6."], "caution": "Some of these results are doubtful; see the notes after them.", "values": {"host_band_gap_eV": 1.35, "stable_charges": [1, 0, -1], "transition_levels": [{"charges": "+1/0", "above_valence_band_eV": null, "below_conduction_band_eV": null}, {"charges": "0/-1", "above_valence_band_eV": 0.5, "below_conduction_band_eV": 0.85, "kind": "hole localised at the defect"}], "formation_energy_with_fermi_level_at_valence_band_top_eV": {"+1": 2.88, "0": 2.93, "-1": 3.43}, "formation_energy_with_fermi_level_in_mid_gap_eV": 2.76, "growth_for_these_energies": {"favours_the_defect": "most", "chemical_potentials_from_elements_at_0_K_eV": {"Sr": -2.44, "Ga": -0.72}, "in_equilibrium_with": ["solid Sr₃As₄ from the Materials Project", "solid Sr₃Ga₂As₄ from the Materials Project"]}, "unpaired_electrons": {"+1": 0, "0": 1, "-1": 0}}, "structure": {"cell": {"a": 5.666}, "sites": [["Ga", "4a", 0, 0, 0], ["As", "4c", 0.25, 0.25, 0.25]], "relaxed_in": "r²SCAN", "starting_structure": "a measured one from the Crystallography Open Database"}, "ground_state": {"method": "r²SCAN", "program": "our DFT code", "energy_above_hull_meV_per_atom": 0, "magnetic_order": "none"}, "notes_on_the_results": {"notes": ["Aligned by the mean electrostatic potential, HSE06's valence-band top lies 0.16 eV below r²SCAN's, and its conduction-band bottom 0.25 eV above r²SCAN's, whose gap is 0.94 eV with the supercell's settings. Unless it is said below, a deep level stays put while those edges move, so its depth changes by that edge's shift.", "With r²SCAN, VASP also relaxed the states that are stable or nearly so in a larger supercell, of 128 atoms whose images lie 16.0 Å apart, and corrected them likewise. That changed their energies by +0.71 eV at +1, +0.19 eV at 0, +0.17 eV at 0 with the hole trapped and −0.14 eV at −1. The results include those changes, while the structures, the relaxation that follows a capture and any other state's energy are the first cell's. Counting from the valence-band top, the first cell alone gave (+1/0) unsettled at 0.58 eV; (0/−1) at 0.81 eV. A still larger cell might move (0/−1) by up to as much again, either way.", "The level (+1/0) isn't settled, since if the localised hole comes out too deep, it comes out too near the valence band. The crossing (+1/−1) doesn't depend on that, and lies 0.28 eV above the valence-band top. At the level (0/−1) the hole is localised on and around one As (one with 3 Ga and 1 Sr neighbours). Its energy is taken from the orbital that it empties, in the distorted cell with that orbital filled, since r²SCAN would spread it out, and moves with the valence-band top from r²SCAN to HSE06.", "At a charge of −1, it has 4 As at 2.81 to 2.92 Å and 2 Ga at 3.39 Å, where Ga had 4 As at 2.45 Å, and lies 1.0 Å off the site, and one As atom has moved 1.3 Å away from the defect's site. At a charge of +1, it has 6 As at 2.88 to 3.41 Å and 4 Ga at 3.45 Å, where Ga had 4 As at 2.45 Å, and lies 1.2 Å off the site, and 2 As atoms have moved 0.8 to 0.9 Å away from the defect's site. At a charge of 0 the defect has the localised hole. 25% of its orbital is on one As, with 29% in all on two more As and 7% on one Sr, up to 5.4 Å away. The first As's 3 bonds to Ga, of 2.45 Å, change by between −0.04 and +0.01 Å, and its bond to Sr, of 2.86 Å, shortens by 0.05 Å. The As moves 0.33 Å relative to those neighbours.", "The following capture's numbers are only for information, and aren't settled, since the carrier is loosely trapped, and in GaN such a one's emission came out 0.8 eV too low. At a charge of 0 the defect can capture an electron from the conduction-band bottom, which frees 0.85 eV. The atoms then move, by 6.8 amu^½ Å in mass-weighted distance, and give 0.38 eV to phonons, so the emission peaks at 0.47 eV. Of that relaxation, 0.04 eV is the correction for the cell's size, mostly for the ions' polarisation beyond it. The motion and its forces are only those within the cell. By the forces that set off that motion, the phonons' mean energy is 17 meV, and so the Huang–Rhys factor is 22. That makes the band 0.19 eV wide at half its height in the cold, and 0.33 eV at 300 K. The two states' parabolas cross 0.15 eV up, which is the classical barrier to capture without light. Any error in HSE06's gap passes into these energies.", "These numbers aren't settled, and are only for information. Counted from the valence-band top, the runs put the level (+1/0) at 0.05 eV.", "The supercell's shape and volume were held, and the strain around this Sr reaches its images, so the formation energies may be too high or too low.", "In GaN, two holes that spread as far over their neighbours as this one still came out about 0.2 eV too deep in the larger supercell. The charge 0 is stable by only 0.23 eV, which is within this method's error, so it may not be stable at all. This Sr has no valence electron left to give once the defect's charge is −1, so at +1 the further holes are on the host's atoms. At a charge of +1 the larger supercell changed the energy by far more than is usual, so the two cells may have relaxed to different structures, and the energies and levels there are less sure. Only the nearest neighbours are listed, so longer bonds may be left out.", "The functionals r²SCAN, HSE06 and DD-RSH-CAM agree that this defect can turn positive (a donor level) or negative (an acceptor level), and that it is stable at a charge of +1, 0 and −1. A level counts here however deep it is, and needn't dope the crystal. Of the levels that can be compared, (0/−1) differs most: r²SCAN, HSE06 and DD-RSH-CAM put it 37%, 36% and 37% of the way up their gaps, and differ by 1% of the gap. Levels that aren't settled in r²SCAN are left out of this comparison, and the functionals may differ more on those. These results aren't independent: each hybrid starts from r²SCAN's structures and spins and tries no other charge, and r²SCAN takes HSE06's band edges.", "Across a series of dopants on Ga's site in this crystal, r²SCAN, HSE06 and DD-RSH-CAM mostly agree on the trend of the levels that all three give as values. Among 19 dopants, 142 pairs of those levels have the same charges and lie at least 5% of the gap apart in some functional, and all three put 128 of these pairs in the same order. That leaves out any level that one of them doesn't settle, on which they may agree less. On whether a dopant can turn positive, negative, both or neither anywhere in the gap, they agree for 26 of the 29 whose stable charges all three give.", "The remaining notes are on the crystal's structure and ground state.", "At its size, the gap in r²SCAN is typically 20 to 40% too narrow, by our tests, and can be under half the real one."]}, "run_times": {"this_property": ["Our DFT code, r²SCAN single point (2 atoms, 6×6×6 k-mesh): 3 s on 4 vCPUs (AMD EPYC).", "Our DFT code, HSE06 single point with band energies (2 atoms, 7×7×7 k-mesh, bands at 1 k-point): 8 s on 16 vCPUs (AMD EPYC).", "Our DFT code, r²SCAN single point with band energies (2 atoms, 7×7×7 k-mesh, bands at 4 k-points): 4 s on 4 vCPUs (AMD EPYC).", "Our DFT code, r²SCAN DFPT Γ-point phonons, permittivity and Born charges with their ground state (2 atoms, 8×8×8 k-mesh, further k-points of its own for the field's response): 16 s on 4 vCPUs (Intel Xeon).", "pydefect, finite-size charge corrections, 16 runs: 2 to 3 s each on 4 vCPUs, summing to 35 s.", "Its runs, timed or not, include those on the perfect crystal, and any on an element, but not those behind its hull of competing phases."]}}